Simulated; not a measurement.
{"formula": "Y2RuGa6", "space_group": "P-3m1", "property": "Mössbauer parameters", "of": {"nucleus": "99Ru"}, "method": {"name": "r²SCAN", "program": "dft", "known_error": "In our tests its isomer shifts missed 11 measured ones by 0.06 mm/s on average, of a range of 1.9."}, "notes": ["The parameters are for atoms at rest. Velocities are for the γ ray of 89.4 keV. The coupling is eQVzz, for the excited level's tabulated quadrupole moment Q of +231 mb (Stone, IAEA, INDC(NDS)-0833, 2021).", "The isomer shift is against Ru metal, from the density at the nucleus by a straight line that is fitted to the measured shifts of 11 sites. Four of those are complex ions, which we calculated in salts of our own choice. We haven't compared this nucleus's calculated couplings with measured ones."], "structure": {"cell": {"a": 5.75, "c": 5.713}, "sites": [["Y", "2d", "1/3", "2/3", 0.1526], ["Ru", "1a", 0, 0, 0], ["Ga", "6i", 0.1745, 0.8255, 0.6777]], "relaxed_in": "r²SCAN", "starting_structure": "a calculated one from the Alexandria database"}, "values": {"sites": {"Ru": {"isomer_shift_mm_per_s": -0.46, "quadrupole_coupling_mm_per_s": -0.46, "Vzz_1e21_V_per_m2": -5.96, "asymmetry": 0, "Vzz_axis": "along c"}}}, "ground_state": {"method": "r²SCAN", "program": "dft", "energy_above_hull_meV_per_atom": 107, "magnetic_order": "none"}, "notes_on_the_results": {"notes": ["By Löwdin's projections, Ru's d orbitals hold 7.52 electrons, and dxy + dx²−y² − (dxz + dyz)/2 − dz² is −0.13, with z along the axis of Vzz. These counts move charge from anions to cations, so they compare only between sites with like neighbours, and to about 0.03 electron. A positive imbalance makes Vzz more positive, but uneven p orbitals, which aren't counted, often outweigh it."]}, "run_times": {"this_property": ["r²SCAN single point with electric field gradients, 2 runs (9 atoms): 11 s (11×11×11 k-mesh) and 30 s (2,940 k-points) on 16 vCPUs (AMD EPYC).", "r²SCAN single point (9 atoms, 675 k-points): 27 s on 4 vCPUs (AMD EPYC).", "Together these used 13 vCPU-minutes."]}}